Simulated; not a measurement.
{"material": "amorphous Zn₇₁In₂₉ oxide", "family": "amorphous oxide semiconductors", "design": {"base": "Zn", "second": "In", "second_percent": 29, "third": null, "third_percent": 0, "fourth": null, "fourth_percent": 0}, "nominal_atomic_percent": {"In": 13.52, "O": 53.38, "Zn": 33.1}, "method": "One cell of this glass, which learned potentials quenched from the melt and DFT then relaxed. One cell's values scatter about the glass's. Springs kept the hot anions from pairing. So fast a quench leaves more disorder than a real glass has, and the composition may really crystallise or unmix. VASP then calculated the cells in r²SCAN+rVV10 at one k-point, without spin. A learned potential proposes how the ions follow a strain or a field, and directions in which it slides are pinned. That can leave one cell's modulus a fifth too high. The moduli are Voigt's averages, an upper bound. Neighbours are counted within 1.32 times the cation's usual distance to its three nearest anions, and their means are over the cations. The mean bond length averages each kind of bond's median. The formation energy is from the elements' crystals and molecules, with no correction. The electrons' responses are plain r²SCAN's. The spectrum is of independent electrons on a finer mesh, with the empty bands raised by HSE06's shift. Tauc's line is fitted where α is 30,000 to 200,000 per cm, and no gap is given where it ends well below the cells' lowest transitions. The index is at 633 nm, from ε∞ in a finite field, with that spectrum's dispersion.", "check_against_measurements": {"summary": "Against measurements on dense films and bulk glasses of oxides and oxynitrides, this method's mean error, and its root-mean-square error in a change, were: density 1% low and 5% (45 cases); Young's modulus 18% low and 21% (29 cases); index 1% high and 3% (34 cases); dielectric constant κ 3% low and 37% (76 cases); Tauc gap 13% low and 23% (31 cases, and 1 with no value). Over amorphous materials of all sorts, they were 1% high and 2% for 50 bond lengths, and 1% high and 13% for 53 coordination numbers. No formation energy or thermal conductivity was compared.", "properties": {"density": {"bar": "met", "least_change_taken_as_resolved": "12%"}, "Young's modulus": {"bar": "missed, with an error in a change of 21% (23% among films), against a bar of 11% and 64% for predicting no change", "least_change_taken_as_resolved": "26%"}, "refractive index": {"bar": "missed, with an error in a change of 4.1% among films, against a bar of 3.5% and 19% for predicting no change", "least_change_taken_as_resolved": "7%"}, "dielectric constant κ": {"bar": "missed, with an error in a change of 37% (45% among films), against a bar of 15% and 90% for predicting no change", "least_change_taken_as_resolved": "57%"}, "mean bond length": {"bar": "missed, with an error in a change of 2.7% among films, against a bar of 2% and 22% for predicting no change", "least_change_taken_as_resolved": "4%"}, "mean coordination number": {"bar": "missed, with an error in a change of 13% (15% among films), against a bar of 10% and 69% for predicting no change", "least_change_taken_as_resolved": "17%"}}}, "atoms_in_the_cell": {"In": 14, "O": 55, "Zn": 34}, "density_g_per_cm3": 6.087, "youngs_modulus_gpa": 98.91, "mean_coordination": 4.479, "mean_bond_length_angstrom": 2.042, "formation_energy_ev_per_atom": -1.6, "static_dielectric_constant": 14.264, "bulk_modulus_gpa": 109.315, "shear_modulus_gpa": 36.655, "hse06_gap_between_levels_at_gamma_ev": 1.976, "failures": [], "structure_from_the_learned_potential": {"cubic_cell_side_angstrom": 10.905, "positions_angstrom": {"In": [[5.822, 4.453, 4.444], [3.114, 1.826, 4.421], [7.461, 0.551, 0.126], [8.864, 7.414, 8.316], [8.897, 4.603, 5.869], [8.648, 1.591, 5.462], [5.595, 4.862, 0.304], [10.376, 3.165, 0.289], [10.646, 3.751, 3.486], [10.299, 7.355, 3.893], [6.731, 7.237, 2.67], [7.161, 10.337, 7.864], [6.476, 5.124, 7.713], [7.955, 2.984, 2.17]], "O": [[8.266, 8.756, 6.798], [3.768, 10.745, 5.048], [8.337, 2.505, 0.161], [6.861, 0.258, 5.887], [10.036, 2.963, 9.049], [5.304, 8.249, 5.778], [10.858, 7.476, 1.978], [2.946, 8.528, 3.103], [1.27, 0.797, 4.688], [6.005, 9.246, 3.039], [9.099, 10.87, 4.14], [5.951, 3.774, 2.018], [10.294, 3.005, 5.545], [0.054, 7.318, 7.897], [1.843, 8.224, 10.634], [9.526, 7.453, 10.324], [6.778, 6.556, 0.748], [6.685, 7.09, 8.534], [2.464, 3.452, 5.613], [3.31, 2.006, 2.288], [7.519, 3.085, 6.888], [1.997, 9.728, 7.427], [10.526, 5.519, 4.781], [0.317, 8.839, 5.034], [4.728, 4.809, 6.611], [1.631, 4.444, 3.039], [5.35, 1.005, 0.037], [3.754, 6.882, 8.649], [10.142, 2.141, 2.28], [5.087, 9.834, 8.272], [4.509, 1.546, 7.481], [2.716, 0.134, 10.317], [0.412, 5.228, 10.411], [10.663, 10.491, 9.777], [3.624, 3.269, 9.254], [9.75, 0.382, 6.881], [1.156, 10.454, 2.129], [8.867, 5.336, 7.871], [1.562, 4.656, 7.915], [9.494, 4.603, 1.775], [1.287, 1.578, 7.864], [1.526, 2.692, 0.262], [4.781, 8.613, 0.188], [7.194, 1.19, 8.945], [6.908, 1.113, 2.279], [2.477, 6.766, 5.645], [8.252, 7.772, 3.935], [8.847, 10.301, 1.369], [6.365, 3.985, 9.478], [7.982, 3.41, 4.217], [7.128, 5.711, 5.693], [3.529, 5.293, 0.419], [7.608, 9.528, 9.836], [5.109, 2.548, 4.604], [5.146, 6.222, 3.542]], "Zn": [[10.366, 1.07, 8.649], [9.496, 9.345, 10.747], [5.945, 1.975, 6.268], [1.506, 9.808, 9.371], [1.938, 5.175, 4.749], [3.051, 5.803, 7.275], [0.573, 7.143, 9.732], [9.569, 9.722, 5.672], [5.181, 1.853, 1.908], [10.63, 4.843, 8.537], [8.079, 2.933, 8.959], [2.078, 0.909, 1.133], [0.906, 3.109, 6.759], [4.384, 8.992, 1.993], [5.319, 2.135, 9.291], [3.489, 7.181, 10.513], [9.971, 6.191, 0.848], [6.565, 7.977, 10.337], [4.992, 7.97, 7.722], [1.431, 8.606, 1.591], [7.149, 7.645, 5.594], [3.634, 3.287, 7.242], [5.543, 10.045, 4.885], [0.914, 0.242, 6.479], [10.304, 0.232, 2.567], [1.276, 8.058, 6.618], [4.51, 10.334, 10.104], [2.654, 3.822, 1.586], [1.934, 9.993, 4.032], [7.646, 10.344, 2.958], [3.718, 10.681, 7.064], [2.374, 1.811, 9.423], [3.948, 7.44, 4.531], [2.256, 4.516, 9.882]]}}, "structure_relaxed_by_dft": {"cubic_cell_side_angstrom": 10.872, "positions_angstrom": {"In": [[5.77, 4.444, 4.422], [3.058, 1.837, 4.4], [7.46, 0.553, 0.127], [8.824, 7.401, 8.289], [8.854, 4.602, 5.831], [8.618, 1.583, 5.449], [5.576, 4.828, 0.285], [10.362, 3.177, 0.283], [10.636, 3.717, 3.495], [10.248, 7.338, 3.861], [6.678, 7.221, 2.642], [7.164, 10.316, 7.826], [6.441, 5.112, 7.678], [7.935, 2.985, 2.163]], "O": [[8.24, 8.728, 6.766], [3.723, 10.719, 5.003], [8.336, 2.51, 0.152], [6.84, 0.265, 5.851], [10.026, 2.956, 9.0], [5.27, 8.253, 5.752], [10.786, 7.468, 1.944], [2.924, 8.495, 3.08], [1.218, 0.813, 4.664], [5.982, 9.234, 3.024], [9.091, 10.841, 4.138], [5.928, 3.771, 2.018], [10.251, 3.003, 5.551], [0.044, 7.301, 7.891], [1.85, 8.187, 10.595], [9.471, 7.409, 10.293], [6.767, 6.519, 0.733], [6.666, 7.066, 8.495], [2.427, 3.438, 5.618], [3.299, 1.979, 2.282], [7.473, 3.088, 6.862], [2.002, 9.685, 7.39], [10.509, 5.516, 4.772], [0.322, 8.806, 5.003], [4.708, 4.771, 6.569], [1.657, 4.399, 3.058], [5.354, 1.008, 0.048], [3.789, 6.82, 8.641], [10.132, 2.139, 2.261], [5.096, 9.81, 8.238], [4.49, 1.528, 7.458], [2.731, 0.117, 10.292], [0.379, 5.194, 10.401], [10.649, 10.426, 9.74], [3.639, 3.268, 9.24], [9.701, 0.374, 6.881], [1.16, 10.407, 2.12], [8.827, 5.325, 7.831], [1.558, 4.654, 7.913], [9.447, 4.6, 1.824], [1.306, 1.554, 7.853], [1.533, 2.68, 0.255], [4.784, 8.59, 0.202], [7.195, 1.189, 8.916], [6.912, 1.108, 2.279], [2.473, 6.754, 5.642], [8.21, 7.772, 3.893], [8.837, 10.274, 1.365], [6.364, 3.973, 9.438], [7.941, 3.384, 4.213], [7.091, 5.708, 5.646], [3.518, 5.275, 0.429], [7.609, 9.498, 9.795], [5.062, 2.536, 4.563], [5.106, 6.207, 3.524]], "Zn": [[10.336, 1.056, 8.641], [9.488, 9.294, 10.738], [5.906, 1.981, 6.23], [1.534, 9.761, 9.331], [1.897, 5.168, 4.771], [3.055, 5.777, 7.254], [0.561, 7.108, 9.732], [9.555, 9.682, 5.659], [5.173, 1.826, 1.94], [10.583, 4.852, 8.507], [8.073, 2.937, 8.913], [2.082, 0.893, 1.131], [0.878, 3.093, 6.78], [4.354, 9.038, 1.988], [5.325, 2.123, 9.257], [3.501, 7.16, 10.497], [9.862, 6.166, 0.854], [6.556, 7.953, 10.301], [4.981, 7.948, 7.691], [1.432, 8.559, 1.583], [7.111, 7.643, 5.562], [3.605, 3.254, 7.226], [5.513, 10.045, 4.851], [0.905, 0.238, 6.459], [10.295, 0.236, 2.574], [1.263, 8.023, 6.598], [4.531, 10.305, 10.068], [2.672, 3.809, 1.582], [1.915, 9.961, 4.024], [7.645, 10.296, 2.959], [3.713, 10.634, 7.025], [2.386, 1.803, 9.414], [3.921, 7.439, 4.51], [2.251, 4.514, 9.854]]}}, "run_times": ["melt and quench on the learned potential PET-MAD-S 1.6, 6 runs (103 atoms): 2,245 to 2,975 s each on 16 vCPUs (AMD EPYC, Intel Xeon).", "r²SCAN+rVV10 relaxation in VASP, 6 runs (103 atoms): 761 to 2,660 s each on 16 vCPUs (AMD EPYC, Intel Xeon).", "r²SCAN response to a field in VASP, 4 runs (103 atoms): 1,825 to 3,846 s each on 16 vCPUs (AMD EPYC, Intel Xeon).", "r²SCAN+rVV10 force constants in VASP, 4 runs (103 atoms): 1,741 to 3,863 s each on 16 vCPUs (AMD EPYC, Intel Xeon).", "r²SCAN+rVV10 elastic constants in VASP, 6 runs (103 atoms): 1,940 to 18,004 s each on 16 vCPUs (AMD EPYC).", "HSE06 levels in VASP, 4 runs (103 atoms): 259 to 407 s each on 16 vCPUs (AMD EPYC, Intel Xeon).", "r²SCAN optical spectrum in VASP, 4 runs (103 atoms): 1,417 to 1,812 s each on 16 vCPUs (AMD EPYC, Intel Xeon).", "r²SCAN response to a field in VASP (again, by damped steps, as the Born charges had missed their sum rule), 2 runs (103 atoms): 3,273 to 3,525 s each on 16 vCPUs (AMD EPYC, Intel Xeon)."]}